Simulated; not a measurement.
{"formula": "Ca3HfZr2N6", "space_group": "C2/m", "property": "point defect", "of": {"defect": "Hf on Zr's site"}, "method": {"name": "HSE06 supercell at one k-point, with the atoms held where r²SCAN left them after a search in PBEsol, and corrected for its size", "program": "VASP 6.6.1, with our DFT code for the band gap and the permittivities, and pydefect 0.10.1 for the correction"}, "notes": ["Charges from +2 to −2 were calculated, in a supercell of 72 atoms whose images lie 9.9 Å apart. There, at one mean-value k-point, away from Γ, VASP relaxed 16 defect structures with PBEsol, and then, with r²SCAN, the best at each charge that the defect held. A relaxation stops, often at its first step in the second functional, once it is predicted to gain under 4 meV more in the first or 8 meV in the second, and that gain is counted. One that runs out of steps may have up to 50 meV left. The size correction (after Kumagai and Oba) uses a static permittivity of 29 to 93 by axis.", "VASP then ran HSE06 on one of the defect's structures and on the perfect cell, with the atoms held. Those are the states that were stable in r²SCAN or might become so, with any other spin that lay lowest in PBEsol but that neither of the two could hold, and the hybrid hasn't tested any other charge. The valence-band top is the perfect cell's highest level, moved by r²SCAN's step from its k-point to the true top, and the gap of 1.4 eV is HSE06's by our DFT code. These values leave out spin–orbit coupling, which narrows the ground state's gap by 0.02 eV.", "Where Hf has a partly filled d or f shell, its levels are less sure, since its structures and spins come from semilocal functionals, and a hybrid too can misplace such a shell.", "An electron that might trap itself beside it wasn't sought. Only the nearest neighbours are listed, so longer bonds may be left out."], "values": {"host_band_gap_eV": 1.41, "stable_charges": [0], "transition_levels": []}, "structure": {"cell": {"a": 14.691, "b": 3.3, "c": 6.767, "beta": 105.31}, "sites": [["Ca", "2a", 0, 0, 0], ["Ca", "4i", 0.3335, 0, 0.6664], ["Hf", "2c", 0, 0, 0.5], ["Zr", "4i", 0.3337, 0, 0.1672], ["N", "4i", 0.1578, 0, 0.6016], ["N", "4i", 0.1744, 0, 0.0638], ["N", "4i", 0.4927, 0, 0.2718]], "relaxed_in": "r²SCAN", "starting_structure": "a calculated one from the Alexandria database"}, "ground_state": {"method": "r²SCAN", "program": "our DFT code", "energy_above_hull_meV_per_atom": 1, "magnetic_order": "none"}, "notes_on_the_results": {"notes": ["The defect is neutral at every Fermi level, with no level found in the gap. No positive state was found to be stable in the gap. No negative state was found to be stable in the gap.", "Counting from the valence-band top, the study from r²SCAN's energies, in the same gap, has no level in the gap.", "At a charge of 0, it has 6 N at 2.24 Å, where Zr had 6 N at 2.26 Å.", "The remaining notes are on the crystal's structure and ground state.", "At its size, the gap in r²SCAN is typically 20 to 40% too narrow, by our tests, and can be under half the real one."], "on_the_method": {"known_error": "This sort of defect wasn't checked systematically, but donors' levels deeper than 0.1 eV were 0.3 eV from measured ones on average, and anion vacancies' 0.5 eV."}}, "run_times": {"this_property": ["Our DFT code, r²SCAN single point (12 atoms, 64 k-points): 11 s on 4 vCPUs (AMD EPYC).", "Our DFT code, HSE06 single point with band energies (12 atoms, 96 k-points, bands at 2 k-points): 52 min on 16 vCPUs (AMD EPYC).", "Our DFT code, r²SCAN single point with band energies (12 atoms, 135 k-points, bands at 4 k-points): 20 s on 4 vCPUs (Intel Xeon).", "Our DFT code, r²SCAN DFPT Γ-point phonons, permittivity and Born charges with their ground state (12 atoms, 160 k-points, further k-points of its own for the field's response): 89 s on 16 vCPUs (AMD EPYC).", "pydefect, finite-size charge corrections, 15 runs: 2 to 4 s each on 4 vCPUs, summing to 42 s.", "Its runs, timed or not, include those on the perfect crystal, and the semilocal search for the defect's structures."]}}